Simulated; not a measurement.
{"material": "amorphous SiO₂/largely crystalline HfO₂ with an oxide layer of Sc, at 10.9×10¹⁴ cations/cm²", "family": "thinner and thicker dipole layers between amorphous silica and largely crystalline hafnia", "design": {"dopant": "Sc", "codopant": null, "share": 50, "cations": 12}, "added_cations_1e14_per_cm2": {"Sc": 10.88}, "method": "Learned potentials made this structure. NEP89 quenched the two films, and PET-MAD relaxed them, and then, with every mass set to 25 u, melted the middle of the stack at 5000 K, held it at 3200 K for 4.5 ps, cooled it to 1400 K in 9 ps and then to 100 K, and relaxed it. r²SCAN at 500 eV (PAW, Γ point, dipole correction) then relaxed it for up to 12 steps, towards 0.12 eV/Å. Atoms tagged 0 stayed where the potentials put them, and those tagged 2 moved as one body. The undoped stacks' and crystalline oxides' values were calculated beforehand in the DFT code, with the same PAW files. A threshold shift is the vacuum step of a blank, which is the same stack with a layer of HfO₂, less this stack's. The blank's layer has as many cations as this one. What HSE06 adds to the blank is taken from a blank with eight. No cell was tested for whether bonds still join the silica to the hafnia.", "check_against_measurements": "At this dose the method failed its check. With La, Al and Y, mean shifts from the blank were 0.37 V off, where predicting no shift gives 0.29, though the three came out in the measured order. From the stack with no layer, which wasn't the check's zero, they were 0.20 V off. The measured values were interpolated or scaled from other doses, and the other elements and quantities are unchecked at this one. Measured with Sc alone, in other stacks: −0.05 V for a whole film of its oxide, with fixed charge taken out (Adachi et al., ECS Transactions 11(4), 157, 2007).", "limits": "There is no silicon channel, gate metal or fixed charge, and the layer was put at the interface by hand. The potentials have no explicit long-range electrostatics. PET-MAD's energies favour large dipoles more than r²SCAN's do, so it probably exaggerates differences between layers. The slab's free faces can set its gap. The melt's height is fixed by an assumed volume for each oxide, which the added thickness mostly repeats.", "note": "This is one small glass. Its step scatters from glass to glass by 0.6 to 1.2 V, depending on the layer, so only the mean of many is a prediction. A state's shares are as the DFT code divides it among the atoms, and another division would give other shares.", "zero_of_the_shifts": "The blank only adds HfO₂ to HfO₂, which should shift nothing, yet its vacuum step lies 0.41 ± 0.05 V from that of the stack with no layer, for an unknown cause. So the zero of these shifts is unsure by about that much, and those from the blank were mostly more negative than the measured ones. This layer's mean shift is negative from the blank and positive from the stack with no layer, so the calculation doesn't show which way it moves a threshold.", "threshold_shift_of_all_cells_V": {"mean": -0.152, "standard_error": 0.078, "cells": 127, "mean_from_the_stack_with_no_layer": 0.263}, "r2SCAN": {"vacuum_step_hafnia_less_silica_eV": -1.501, "slab_gap_eV": 4.117, "highest_filled_state_shares": {"O": 0.93, "Si": 0.02, "Hf": 0.02, "Sc": 0.04}, "lowest_empty_state_shares": {"O": 0.39, "Si": 0.0, "Hf": 0.6, "Sc": 0.01}, "threshold_shift_V": 0.433, "largest_force_left_eV_per_angstrom": 0.208, "dopants": {"Sc": {"effective_coordination_number": 5.28, "oxygen_bond_angstrom": 2.103, "share_of_its_oxygens_on_Si": 0.21, "share_of_its_oxygens_on_Hf": 0.76}}, "Si_O_Si_bridges": 43, "oxygens_on_one_Si": 10, "O_O_bonds": 0}, "structure_from_the_learned_potentials": {"cell_angstrom": [10.5, 10.5, 30.0], "elements": "O O Si O Si O Si O O O O Si O Si O O Si O O O O O O Si O O O O Si O O O Si Si Si O O Si O O Si O Si O O Si Si O O Si O Si Si O Si Si O O O O O O O O O O O Si O O Si Si Hf O O Hf O Hf Hf O O O O O O Hf O Hf O O O O O Hf Hf O Hf Hf O O Hf Hf O O Hf Hf Hf O O Hf O Hf O O O O O O Hf Hf O O O Hf O Hf O O O O O O O O O O O O Hf O O O Hf Hf Sc O O Sc Sc O O O Sc O Sc O Sc O O O O Sc Sc Sc O O O O Sc O O O Sc Sc", "tags": "111000110001001010101111110011110111101001001100010100001011100110110101222222112212222211212222122111211211212111222212121211211121111121121121111111111111111111111111111111", "positions_angstrom": [[7.796, 3.302, 10.813], [3.378, 5.551, 10.214], [10.416, 6.062, 12.55], [10.055, 2.446, 9.199], [4.059, 4.326, 6.249], [10.076, 6.903, 8.041], [2.278, 6.474, 11.039], [10.245, 0.952, 14.534], [9.13, 8.247, 6.162], [6.52, 6.773, 8.004], [8.006, 0.011, 6.094], [4.266, 0.518, 12.12], [5.602, 4.932, 6.183], [1.937, 6.441, 5.941], [1.444, 7.336, 9.936], [5.473, 0.71, 6.832], [6.045, 6.7, 11.502], [7.048, 4.171, 8.236], [5.107, 6.682, 12.765], [9.766, 10.467, 7.947], [9.401, 0.577, 10.499], [5.737, 7.857, 10.32], [4.046, 0.61, 10.509], [2.916, 1.446, 9.703], [5.138, 3.437, 9.675], [7.504, 6.938, 12.159], [3.003, 5.303, 5.403], [2.064, 6.485, 7.566], [0.109, 1.7, 10.57], [8.403, 2.632, 13.397], [2.726, 3.064, 9.965], [2.697, 7.446, 12.201], [3.913, 1.186, 6.676], [8.488, 7.988, 11.451], [6.657, 4.034, 9.836], [7.89, 7.262, 16.25], [2.343, 0.931, 15.491], [9.46, 9.825, 6.457], [6.32, 5.405, 10.576], [7.665, 1.368, 8.289], [1.809, 9.397, 6.198], [8.244, 7.965, 9.836], [6.841, 5.403, 7.18], [6.835, 9.361, 8.208], [7.997, 9.391, 12.093], [8.882, 3.411, 12.067], [6.793, 7.977, 9.063], [0.389, 10.054, 5.673], [3.007, 0.001, 5.966], [6.921, 9.937, 13.173], [3.948, 2.685, 5.957], [3.723, 4.222, 9.347], [1.074, 7.456, 8.402], [0.328, 6.162, 5.636], [9.141, 1.09, 8.963], [9.542, 6.713, 6.514], [6.105, 8.93, 14.151], [3.537, 4.511, 7.73], [3.903, 9.039, 15.776], [7.821, 0.247, 14.236], [9.232, 4.933, 12.416], [3.166, 1.264, 8.121], [1.465, 8.93, 7.761], [10.407, 2.726, 11.795], [3.723, 9.826, 13.084], [2.218, 7.992, 5.436], [2.697, 4.418, 19.85], [8.7, 1.528, 14.575], [8.254, 5.712, 6.401], [1.516, 0.955, 10.389], [6.946, 0.243, 7.338], [0.781, 0.52, 15.719], [9.704, 8.988, 24.16], [2.701, 2.49, 22.591], [7.95, 4.894, 24.586], [7.953, 1.08, 23.071], [9.699, 2.492, 22.588], [4.452, 1.08, 23.074], [2.624, 2.665, 16.85], [1.183, 4.163, 17.402], [2.701, 7.738, 22.574], [0.953, 10.132, 24.592], [5.714, 4.077, 19.536], [7.956, 10.136, 24.592], [9.703, 5.211, 22.772], [6.203, 8.989, 24.164], [6.201, 10.465, 22.782], [0.954, 6.326, 23.054], [6.519, 1.408, 18.701], [8.257, 9.756, 16.99], [4.449, 10.136, 24.597], [0.906, 1.576, 20.944], [9.708, 7.738, 22.572], [2.703, 3.744, 24.172], [6.202, 3.747, 24.167], [7.95, 2.45, 24.543], [6.027, 2.38, 16.751], [9.701, 3.744, 24.17], [9.704, 10.465, 22.776], [7.918, 6.599, 20.964], [4.603, 0.112, 18.958], [4.334, 5.391, 19.016], [4.454, 2.448, 24.548], [2.179, 3.798, 14.949], [6.17, 7.972, 20.353], [0.953, 1.079, 23.07], [7.789, 5.246, 19.386], [4.404, 1.464, 20.7], [0.952, 7.69, 24.53], [9.709, 7.983, 20.432], [0.953, 4.888, 24.588], [9.753, 3.222, 17.335], [6.179, 6.525, 18.899], [0.944, 6.635, 20.751], [6.203, 5.212, 22.766], [7.955, 7.696, 24.525], [6.198, 2.491, 22.587], [2.704, 5.208, 22.774], [2.681, 2.571, 20.459], [7.953, 6.329, 23.052], [4.397, 6.601, 20.871], [4.454, 4.893, 24.588], [9.398, 6.672, 18.845], [2.702, 8.987, 24.162], [1.055, 9.22, 20.682], [4.219, 4.68, 15.046], [0.948, 2.445, 24.544], [4.49, 9.206, 20.579], [9.936, 9.261, 18.821], [0.539, 1.728, 16.791], [6.204, 7.741, 22.573], [5.888, 0.542, 16.041], [7.928, 3.8, 20.755], [0.735, 9.498, 16.289], [2.865, 6.947, 18.687], [9.694, 4.542, 15.805], [4.456, 7.695, 24.525], [7.893, 9.05, 20.383], [9.512, 2.555, 20.537], [2.702, 10.463, 22.778], [7.83, 4.182, 17.637], [5.994, 9.261, 18.467], [4.453, 6.327, 23.053], [2.739, 8.093, 20.426], [8.039, 10.459, 18.868], [3.949, 4.431, 13.129], [2.776, 9.596, 18.614], [4.17, 0.37, 14.905], [0.933, 5.669, 18.853], [0.823, 6.916, 17.05], [5.885, 0.483, 12.429], [1.216, 5.369, 11.743], [3.895, 7.867, 13.718], [9.971, 4.122, 19.27], [2.438, 3.422, 12.89], [9.964, 7.452, 11.824], [6.363, 2.477, 20.496], [9.548, 1.475, 18.845], [6.17, 4.374, 15.532], [3.503, 1.764, 12.81], [3.164, 6.469, 15.314], [2.505, 8.183, 16.897], [1.088, 5.46, 15.616], [6.603, 9.07, 16.227], [3.882, 4.448, 17.247], [4.271, 1.751, 17.782], [2.095, 1.788, 18.768], [0.295, 6.33, 14.061], [7.87, 5.329, 15.872], [4.378, 2.563, 15.493], [8.256, 2.155, 16.019], [7.998, 1.232, 20.958], [9.574, 8.178, 17.092], [0.906, 0.132, 19.197]]}, "structure_after_r2SCAN": {"cell_angstrom": [10.5, 10.5, 30.0], "elements": "O O Si O Si O Si O O O O Si O Si O O Si O O O O O O Si O O O O Si O O O Si Si Si O O Si O O Si O Si O O Si Si O O Si O Si Si O Si Si O O O O O O O O O O O Si O O Si Si Hf O O Hf O Hf Hf O O O O O O Hf O Hf O O O O O Hf Hf O Hf Hf O O Hf Hf O O Hf Hf Hf O O Hf O Hf O O O O O O Hf Hf O O O Hf O Hf O O O O O O O O O O O O Hf O O O Hf Hf Sc O O Sc Sc O O O Sc O Sc O Sc O O O O Sc Sc Sc O O O O Sc O O O Sc Sc", "tags": "111000110001001010101111110011110111101001001100010100001011100110110101222222112212222211212222122111211211212111222212121211211121111121121121111111111111111111111111111111", "positions_angstrom": [[7.883, 3.345, 10.664], [3.472, 5.67, 10.072], [10.477, 6.321, 12.306], [10.055, 2.446, 9.199], [4.059, 4.326, 6.249], [10.076, 6.903, 8.041], [2.484, 6.635, 10.951], [10.188, 1.634, 14.349], [9.13, 8.247, 6.162], [6.52, 6.773, 8.004], [8.006, 0.011, 6.094], [4.38, 0.755, 11.97], [5.602, 4.932, 6.183], [1.937, 6.441, 5.941], [1.539, 7.446, 9.91], [5.473, 0.71, 6.832], [6.156, 6.709, 11.617], [7.048, 4.171, 8.236], [5.345, 6.656, 13.025], [9.766, 10.467, 7.947], [9.44, 0.585, 10.5], [5.803, 7.822, 10.401], [4.1, 0.698, 10.383], [2.91, 1.52, 9.678], [5.149, 3.498, 9.688], [7.637, 7.068, 12.178], [3.003, 5.303, 5.403], [2.064, 6.485, 7.566], [0.114, 1.733, 10.572], [8.262, 3.064, 13.237], [2.717, 3.145, 9.942], [3.108, 7.625, 11.989], [3.913, 1.186, 6.676], [8.528, 8.123, 11.331], [6.667, 4.078, 9.832], [7.844, 7.742, 15.925], [2.202, 1.558, 14.962], [9.46, 9.825, 6.457], [6.398, 5.387, 10.721], [7.665, 1.368, 8.289], [1.809, 9.397, 6.198], [8.26, 7.945, 9.743], [6.841, 5.403, 7.18], [6.835, 9.361, 8.208], [7.977, 9.524, 11.873], [8.934, 3.622, 11.892], [6.793, 7.977, 9.063], [0.389, 10.054, 5.673], [3.007, 0.001, 5.966], [7.007, 10.206, 12.965], [3.948, 2.685, 5.957], [3.75, 4.274, 9.328], [1.074, 7.456, 8.402], [0.328, 6.162, 5.636], [9.141, 1.09, 8.963], [9.542, 6.713, 6.514], [6.169, 9.19, 13.91], [3.537, 4.511, 7.73], [3.994, 9.49, 15.601], [8.009, 0.534, 13.912], [9.37, 5.148, 12.05], [3.166, 1.264, 8.121], [1.465, 8.93, 7.761], [10.422, 2.824, 11.748], [3.79, 10.134, 12.967], [2.218, 7.992, 5.436], [2.59, 5.238, 19.448], [8.594, 1.947, 14.376], [8.254, 5.712, 6.401], [1.544, 1.031, 10.423], [6.946, 0.243, 7.338], [0.742, 1.096, 15.437], [9.503, 9.828, 23.743], [2.499, 3.33, 22.174], [7.748, 5.734, 24.17], [7.751, 1.92, 22.655], [9.497, 3.332, 22.171], [4.25, 1.92, 22.658], [2.666, 3.264, 16.376], [1.21, 4.728, 17.0], [2.499, 8.578, 22.158], [0.751, 10.972, 24.175], [5.624, 5.01, 19.229], [7.754, 10.976, 24.176], [9.501, 6.051, 22.355], [6.001, 9.829, 23.747], [5.999, 11.305, 22.366], [0.752, 7.166, 22.638], [6.218, 2.272, 18.255], [8.02, 10.249, 16.706], [4.247, 10.976, 24.18], [0.743, 2.354, 20.493], [9.506, 8.578, 22.155], [2.501, 4.584, 23.756], [6.0, 4.587, 23.751], [7.748, 3.29, 24.127], [5.989, 2.86, 16.226], [9.499, 4.584, 23.753], [9.502, 11.305, 22.359], [7.676, 7.397, 20.525], [4.258, 0.948, 18.655], [4.195, 6.146, 18.522], [4.252, 3.288, 24.131], [2.204, 4.324, 14.569], [5.929, 8.808, 19.932], [0.751, 1.919, 22.653], [7.524, 6.113, 18.913], [4.241, 2.35, 20.356], [0.751, 8.53, 24.114], [9.542, 8.775, 20.012], [0.751, 5.728, 24.171], [9.781, 3.812, 17.015], [5.948, 7.41, 18.375], [0.795, 7.416, 20.351], [6.001, 6.052, 22.35], [7.754, 8.536, 24.109], [5.996, 3.331, 22.171], [2.502, 6.048, 22.357], [2.483, 3.42, 20.096], [7.751, 7.169, 22.636], [4.237, 7.404, 20.443], [4.252, 5.733, 24.172], [9.277, 7.393, 18.484], [2.5, 9.827, 23.746], [0.855, 10.013, 20.315], [4.351, 5.189, 14.4], [0.746, 3.285, 24.128], [4.225, 10.012, 20.237], [9.814, 10.001, 18.395], [0.599, 2.144, 16.693], [6.003, 8.581, 22.157], [5.989, 1.061, 15.393], [7.846, 4.626, 20.219], [0.669, 10.05, 15.897], [2.721, 7.651, 18.273], [9.734, 4.916, 15.357], [4.254, 8.535, 24.109], [7.726, 9.828, 19.961], [9.339, 3.314, 20.128], [2.501, 11.303, 22.362], [8.009, 4.98, 17.298], [5.758, 10.131, 18.202], [4.251, 7.167, 22.636], [2.525, 8.848, 20.024], [7.798, 11.199, 18.455], [3.881, 4.655, 12.586], [2.522, 10.244, 18.256], [4.088, 0.926, 14.708], [0.842, 6.347, 18.484], [0.728, 7.482, 16.668], [5.997, 0.729, 12.189], [1.364, 5.624, 11.701], [4.113, 8.261, 13.605], [10.181, 4.688, 18.932], [2.39, 3.586, 12.638], [10.056, 7.694, 11.551], [6.204, 3.327, 20.082], [9.321, 2.19, 18.459], [6.249, 4.808, 15.165], [3.639, 2.027, 12.606], [3.228, 6.881, 14.94], [2.36, 8.868, 16.595], [1.154, 5.976, 15.28], [6.372, 9.529, 15.991], [3.954, 4.834, 16.937], [4.103, 1.782, 16.844], [2.389, 2.38, 18.468], [0.173, 6.754, 13.803], [7.952, 5.836, 15.396], [4.368, 3.157, 14.982], [8.148, 2.599, 15.808], [7.759, 2.044, 20.548], [9.438, 8.747, 16.731], [0.742, 0.897, 18.77]]}, "run_times": ["melt and quench of 2 cells with the learned potential PET-MAD, 64 runs (174 atoms): 2,165 to 7,647 s each on 4 vCPUs (AMD EPYC, Intel Xeon).", "r²SCAN relaxation, 128 runs (174 atoms): 92 to 1,336 s each on 16 vCPUs (AMD EPYC, Intel Xeon).", "HSE06 single point, 4 runs (174 atoms): 486 to 856 s each on 16 vCPUs (AMD EPYC, Intel Xeon)."]}